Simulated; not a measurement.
{"formula": "CuAu", "space_group": "Pmma", "property": "optical response and colour of a metal", "method": {"name": "r²SCAN", "program": "dft", "known_error": "In our tests on 21 metals, its reflectance near 633 nm missed the measured one by 4 percentage points in the median, but by 19 to 28 in copper, TiN and AuAl₂, and in an earlier test by 38 in VN."}, "notes": ["The spectrum is that of independent particles, without local fields or spin–orbit coupling. The free electrons' damping isn't calculated, but taken as 0.1 eV. The transitions between bands are smeared by 0.1 eV, and their lifetimes, which would smooth peaks and dips, are left out.", "A reflectance is a flat surface's at normal incidence, and the colour is that of its mirror reflection in daylight. They and ε are means over polarisations. The film is free-standing and has that mean ε, and the sunlight is AM1.5G. The sphere is far smaller than the wavelength, and a value for a range is a mean over photon energy.", "r²SCAN puts the filled d bands of Cu and Au too high, so any transitions from them begin too low, in a true metal by some tenths of an eV.", "The lowest plasmon is taken as the first energy at which ε₁ rises through zero with an ε₂ under 2, or under 5 if that zero is sharp."], "values": {"unscreened_plasma_energy_of_free_electrons_eV": 8.31, "least_unscreened_plasma_energy_over_polarisations_eV": 7.92, "polarisation_of_plasmon_and_onset": "none, as they are those of the mean ε", "lowest_plasmon_eV": null, "interband_onset_eV": null, "reflectance_percent": {"450 nm": 54, "550 nm": 63, "633 nm": 69, "650 nm": 72}, "permittivity_at_633_nm": {"ε1": -10, "ε2": 8.7}, "interband_ε2": {"0.5 eV": 62, "0.75 eV": 26, "1 eV": 11, "1.25 eV": 5.1, "1.5 eV": 3.3, "2 eV": 8.1, "3 eV": 7.7, "5 eV": 4.8}, "plasmonic_quality_−ε1/ε2_at_633_nm": 1.1, "colour_CIELAB": {"L*": 84, "a*": 1, "b*": 9, "C*": 9}, "sunlight_absorbed_by_an_opaque_piece_percent": 22, "daylight_through_a_10_nm_film_percent": 39, "width_of_hyperbolic_range_eV": 0.0, "absorption_of_a_small_sphere_in_water_um2_per_um3": {"400 to 700 nm": 27, "700 to 1350 nm": 1.9}, "mean_interband_ε2_from_800_to_2500_nm": 18}, "structure": {"cell": {"a": 4.515, "b": 2.815, "c": 4.577}, "sites": [["Cu", "2e", 0.25, 0, 0.2021], ["Au", "2f", 0.25, 0.5, 0.7094]], "relaxed_in": "r²SCAN", "starting_structure": "a calculated one from the Alexandria database"}, "ground_state": {"method": "r²SCAN", "program": "dft", "energy_above_hull_meV_per_atom": 0, "magnetic_order": "none"}, "notes_on_the_results": {"notes": ["The free electrons' plasma energy is 8.31 eV (8.7 along a, 7.9 along b and 8.3 along c). The mean ε₁ first rises through zero at 5.82 eV, but with an ε₂ of 3.9 that is too damped to count as a plasmon. With such a loss a zero counts only if its width is under a fifth of its energy, and this one's width is 5.43 eV. The mean ε has no plasmon up to 23 eV.", "Up to 8 eV, the mean ε₂ of the transitions between bands has a local peak of 8.5 at 2.2 eV. It is already over 1 at 0.3 eV, the lowest energy that is looked at, so no onset is given.", "At 633 nm, depending on the polarisation, it reflects 69% along a, 73% along b and 67% along c, a contrast of 6 points.", "The absorption of a small sphere of it in water has no strong, clear peak between 0.5 and 5 eV, but rises to 88 μm² per μm³ by 5 eV. The sphere's plasmon needs ε₁ near −3.5 and a small ε₂.", "From 6.33 eV to 6.41 eV, ε₁ is negative for one polarisation and positive for another, and that is the widest of several such stretches. But to count as hyperbolic it has to be larger in size than ε₂ in both, and no such range is 0.05 eV wide. Within that stretch it comes nearest at 6.36 eV, where ε is −0.01 + 4.1i along a, 0.56 + 4.1i along b and 0.38 + 4.1i along c."]}, "run_times": {"this_property": ["r²SCAN single point with independent-particle optics (4 atoms, 980 k-points, 490-point k-mesh for the optics, 59 bands, k·p interpolation between the k-points): 75 s on 4 vCPUs (Intel Xeon)."]}}